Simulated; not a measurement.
{"formula": "BaSrAuBi", "space_group": "F-43m", "property": "band gap under pressure", "method": {"name": "r²SCAN+rVV10, from cells of slightly less and more volume with the shape and atoms relaxed, at 0 K", "program": "dft", "known_error": "In our tests of r²SCAN on nine mostly stiff crystals without moments, the gap's dE/d ln V was on average 1.0 eV from the measured one and its dE/dP 7 meV per GPa, though a soft crystal's error per GPa can be many times that."}, "notes": ["The slopes leave out spin–orbit coupling, which can change them.", "The remaining notes are on the crystal's structure and ground state.", "Without spin–orbit coupling, the gap in r²SCAN+rVV10 of a compound of Pb, Bi or Po can be far wider than the real one, as it is in PbTe and Bi₂Te₃.", "With spin–orbit coupling a gap in r²SCAN+rVV10 is usually too narrow, so it needn't be nearer the real one than the gap without."], "caution": "Some of these results are doubtful; see the notes after them.", "values": {"gap_slope_with_pressure_meV_per_GPa": -28.1, "gap_slope_with_log_volume_eV": 1.06, "least_direct_gap_slope_with_log_volume_eV": 0.81, "hydrostatic_bulk_modulus_GPa": 37.7}, "structure": {"cell": {"a": 8.105}, "sites": [["Ba", "4a", 0, 0, 0], ["Sr", "4b", 0.5, 0.5, 0.5], ["Au", "4c", 0.25, 0.25, 0.25], ["Bi", "4d", 0.75, 0.75, 0.75]], "relaxed_in": "r²SCAN+rVV10", "starting_structure": "a calculated one from the Alexandria database"}, "ground_state": {"method": "r²SCAN+rVV10", "program": "dft", "energy_above_hull_meV_per_atom": 44, "band_gap_eV": 0.67, "band_gap_with_spin_orbit_eV": 0.5, "magnetic_order": "none"}, "notes_on_the_results": {"notes": ["With 2% less and more volume (steps of 0.02 in ln V), and the shape and atoms relaxed, the pressure changes by +0.79 and −0.72 GPa, which is a bulk modulus of 37.7 GPa.", "The r²SCAN+rVV10 gap changes by −21 meV when squeezed and by +21 meV when stretched, so dE/d ln V is 1.06 eV and dE/dP is −28.1 meV per GPa.", "The least direct gap changes by −17 meV when squeezed and by +16 meV when stretched, so its dE/d ln V is 0.81 eV and its dE/dP is −21.5 meV per GPa.", "A slope of under 1 eV in the volume is within the method's error, so even its sign is unsure."]}, "run_times": {"this_property": ["r²SCAN+rVV10 relaxation in a fixed cell, 3 runs (4 atoms, 7×7×7 k-mesh, 1 step): 6 to 9 s each on 4 vCPUs (AMD EPYC), summing to 23 s.", "r²SCAN+rVV10 single point with band energies, 3 runs (4 atoms, 6×6×6 k-mesh, bands at 26 k-points): 5 to 8 s each on 4 vCPUs (AMD EPYC), summing to 20 s.", "Together these used 2.9 vCPU-minutes."]}}